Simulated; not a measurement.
{"formula": "HfSnO4", "space_group": "I4_1/a", "property": "electronic permittivity and Born charges", "method": {"name": "HSE06 perturbation theory, with the ions held, on the structure from r²SCAN", "program": "dft", "known_error": "In our tests of HSE06 on 19 crystals without moments, the electronic permittivity was typically 2% from the measured one, and at worst 35% too low."}, "notes": ["The indices and the reflectance, at normal incidence, hold well below the gap and above the vibrations, and the polarisability is by Clausius and Mossotti's relation. A single permittivity is a mean over directions, and the single index and the reflectance follow from the mean electronic permittivity. The principal indices are listed lowest first, and the birefringence is their spread.", "Tensors have x along a and y in the plane of a and b, and a Born tensor is that of the atom at its site's listed position, with a row for each direction of the field.", "The values leave out spin–orbit coupling.", "The remaining notes are on the crystal's structure and ground state.", "The gap in r²SCAN is typically 20 to 30% too narrow, by our tests."], "caution": "Some of these results are doubtful; see the notes after them.", "structure": {"origin_choice": 2, "cell": {"a": 5.071, "c": 10.563}, "sites": [["Hf", "4a", 0, 0.25, 0.125], ["Sn", "4b", 0, 0.25, 0.625], ["O", "16f", 0.2072, 0.02, 0.2832]], "relaxed_in": "r²SCAN", "starting_structure": "a calculated one from the Open Quantum Materials Database"}, "values": {"electronic_permittivity": 4.36, "refractive_index": 2.09, "principal_refractive_indices": [2.035, 2.113, 2.113], "birefringence": 0.078, "reflectance_below_the_gap": 0.124, "electronic_polarisability_Å3_per_formula_unit": 8.56, "electronic_permittivity_tensor": [[4.46, 0, 0], [0, 4.46, 0], [0, 0, 4.14]], "born_charges_e": [{"site": "Hf", "mean": 5.18, "tensor": [[5.26, 0.03, 0], [-0.03, 5.26, 0], [0, 0, 5.01]]}, {"site": "Sn", "mean": 4.26, "tensor": [[4.36, -0.04, 0], [0.04, 4.36, 0], [0, 0, 4.06]]}, {"site": "O", "mean": -2.36, "tensor": [[-2.43, -0.41, -0.4], [-0.42, -2.38, 0.11], [-0.29, 0.14, -2.27]]}]}, "ground_state": {"method": "r²SCAN", "program": "dft", "energy_above_hull_meV_per_atom": 88, "magnetic_order": "none"}, "notes_on_the_results": {"notes": ["Those differ slightly, which adds to the error of any difference between the runs, and can by itself fail a check.", "The field's first k-mesh was too coarse, so HSE06's response is from a finer one.", "The structure's stability wasn't tested in HSE06. In r²SCAN a vibration at Γ is imaginary, at 55i cm⁻¹.", "The remaining notes are on the crystal's structure and ground state.", "Another structure of this formula, one from Alexandria in space group I4_1md, lies 38 meV per atom below the crystal."]}, "run_times": {"this_property": ["HSE06 single point (12 atoms, 16 k-points): 21 s on 16 vCPUs (Intel Xeon).", "HSE06 DFPT permittivity and Born charges with their ground state (12 atoms, 16 k-points): 5.2 min on 16 vCPUs (Intel Xeon).", "HSE06 DFPT permittivity and Born charges with their ground state (12 atoms, 75 k-points, further k-points of its own for the field's response): 51 s on 16 vCPUs (Intel Xeon).", "Together these used 1.7 vCPU-hours."]}}